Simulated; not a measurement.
{"material": "amorphous Al₂O₃ on SiGe", "family": "amorphous insulators on silicon, germanium and other cubic channels", "design": {"channel": "SiGe", "host": "Al", "guest": "Al", "share": 0.5, "nitrogen": 0}, "what": "one periodic stack of amorphous Al₂O₃ and SiGe(001), with two interfaces", "formula": "Al58Ge44O103Si44", "method": "A stack is periodic, with two abrupt interfaces on SiGe(001), and has no native oxide, interlayer, hydrogen or fixed charge. The insulator has just enough extra anions to take the electrons of the faces' cut bonds. The channel is an unstrained, ordered cell of eight atoms, and not a random alloy. The insulator was melted and quenched between the faces by the learned potential PET-MAD, with every mass set to 25 u, under restraints that keep the channel whole, its back bonds free of anions, the anions apart and the film unpolarised. Then r²SCAN relaxed it for up to about eight steps at one k-point, with the channel's inner planes held, and lined up the two sides by the potentials at their atoms. The insulator's edges are medians over 6 cells of the glass alone, which PET-MAD quenched and r²SCAN relaxed. They are from PBE0 with 1/ε∞ of exact exchange, in one snapshot of PET-MAD's zero-point and 300 K vibrations. The channel's edges are HSE06's at r²SCAN's lattice, with the valence edge raised as spin–orbit coupling raises r²SCAN's. The code is our DFT code, but for the channel's lattice and spin–orbit shift and the glass's ε∞, which are VASP's.", "check_against_measurements": {"summary": "This method failed its check, against internal photoemission from one group on 12 channels and photoemission from seven groups on silicon. Between channels, a change in the insulator's conduction edge over the channel's valence edge was 0.68 eV off (root mean square), where 0.5 was allowed and predicting no change gives 0.70. A change of insulator was 0.69 eV off for electrons, against 0.64, and 0.87 for holes, against 0.92. Without silica, both were about twice as far off as predicting no change. Against internal photoemission, the conduction edges of insulators other than silica lay 0.5 eV too low on silicon, on average, and 0.5 eV too high on germanium. Barriers for holes were 0.7 eV too high on average, and Al₂O₃'s and HfO₂'s on silicon 0.9 to 2.3 eV too high. Nine of the alloy channels weren't compared, SiGe among them. The channel's gap, which the barrier for electrons subtracts, is unchecked, as are the density, the permittivity and the bonds.", "properties": {}}, "caveats": ["The potential feels no long-range field, and it sets where the ions near the interface end up, and so the interface's dipole. Melting eight pairs again in r²SCAN moved their mean barriers by up to 0.7 eV, and the standard errors leave that out.", "A stack has a gap if r²SCAN gives it over 0.3 eV at its one k-point. The others are averaged in, and the mean is unsound if they are the majority.", "By our own rule, a cell is partly crystallised if its cations' strongest Bragg peak is over half a perfect crystal's. Glassy ones have 0.15 to 0.4 of it, and some lie between.", "The hybrid's gaps of these glasses can miss those of real films by about 2 eV either way. Silica's is 9.9 eV against a measured 8.9 (Afanas'ev and Stesmans, 2000)."], "this_stack": {"electron_barrier_ev": 2.898, "hole_barrier_ev": 3.471, "r2scan_gap_at_one_k_point_ev": 0.581}, "mean_of_all_stacks": {"electron_barrier_ev": 2.337, "hole_barrier_ev": 4.032, "percent_with_a_gap": 90.0}, "partly_crystallised": false, "strongest_bragg_peak_of_the_cations": 0.209, "mean_atom_of_the_channel_faces": {"bonds_to_insulator_anions": 1.875, "bonds_to_insulator_cations": 0.0, "bonds_along_the_face": 0.0, "share_with_under_four_bonds": 0.125}, "largest_force_left_ev_angstrom": 0.665, "quench_ps": 14.1, "structure_from_learned_potential": {"lattice_angstrom": [[11.106, 0.0, 0.0], [0.0, 11.106, 0.0], [0.0, 0.0, 32.608]], "sites_fractional": [["Si", 0.996, 0.9849, 0.4325], ["Ge", 0.2777, 0.2762, 0.4273], ["Si", 0.9791, 0.4744, 0.4262], ["Ge", 0.2932, 0.7767, 0.4263], ["Si", 0.4955, 0.9874, 0.4208], ["Ge", 0.7703, 0.2597, 0.4262], ["Si", 0.4948, 0.477, 0.421], ["Ge", 0.7765, 0.7759, 0.4294], ["Si", 0.123, 0.3753, 0.3845], ["Ge", 0.3808, 0.127, 0.3826], ["Si", 0.1291, 0.8768, 0.3873], ["Ge", 0.3927, 0.6279, 0.3824], ["Si", 0.6248, 0.3634, 0.3806], ["Ge", 0.8918, 0.119, 0.3857], ["Si", 0.6306, 0.8745, 0.3817], ["Ge", 0.8855, 0.6271, 0.3853], ["Si", 0.0067, 0.249, 0.3414], ["Ge", 0.245, 0.0034, 0.342], ["Si", 0.0091, 0.7524, 0.3424], ["Ge", 0.2489, 0.5051, 0.3425], ["Si", 0.5027, 0.2463, 0.3389], ["Ge", 0.7531, 0.0061, 0.3415], ["Si", 0.5101, 0.7517, 0.3395], ["Ge", 0.7485, 0.5038, 0.3423], ["Si", 0.1223, 0.125, 0.298], ["Ge", 0.3778, 0.375, 0.298], ["Si", 0.1223, 0.625, 0.298], ["Ge", 0.3778, 0.875, 0.298], ["Si", 0.6223, 0.125, 0.298], ["Ge", 0.8778, 0.375, 0.298], ["Si", 0.6223, 0.625, 0.298], ["Ge", 0.8778, 0.875, 0.298], ["Si", 0.0027, 0.0, 0.2554], ["Ge", 0.2472, 0.25, 0.2554], ["Si", 0.0027, 0.5, 0.2554], ["Ge", 0.2472, 0.75, 0.2554], ["Si", 0.5027, 0.0, 0.2554], ["Ge", 0.7472, 0.25, 0.2554], ["Si", 0.5027, 0.5, 0.2554], ["Ge", 0.7472, 0.75, 0.2554], ["Si", 0.1223, 0.375, 0.2129], ["Ge", 0.3778, 0.125, 0.2129], ["Si", 0.1223, 0.875, 0.2129], ["Ge", 0.3778, 0.625, 0.2129], ["Si", 0.6223, 0.375, 0.2129], ["Ge", 0.8778, 0.125, 0.2129], ["Si", 0.6223, 0.875, 0.2129], ["Ge", 0.8778, 0.625, 0.2129], ["Si", 0.0027, 0.25, 0.1703], ["Ge", 0.2472, 0.0, 0.1703], ["Si", 0.0027, 0.75, 0.1703], ["Ge", 0.2472, 0.5, 0.1703], ["Si", 0.5027, 0.25, 0.1703], ["Ge", 0.7472, 0.0, 0.1703], ["Si", 0.5027, 0.75, 0.1703], ["Ge", 0.7472, 0.5, 0.1703], ["Si", 0.1223, 0.125, 0.1277], ["Ge", 0.3778, 0.375, 0.1277], ["Si", 0.1223, 0.625, 0.1277], ["Ge", 0.3778, 0.875, 0.1277], ["Si", 0.6223, 0.125, 0.1277], ["Ge", 0.8778, 0.375, 0.1277], ["Si", 0.6223, 0.625, 0.1277], ["Ge", 0.8778, 0.875, 0.1277], ["Si", 0.0055, 0.9996, 0.0836], ["Ge", 0.2533, 0.2459, 0.0864], ["Si", 0.0042, 0.5022, 0.0849], ["Ge", 0.2456, 0.7536, 0.0822], ["Si", 0.5076, 0.9981, 0.0839], ["Ge", 0.7505, 0.2455, 0.0839], ["Si", 0.4988, 0.5055, 0.0864], ["Ge", 0.7524, 0.7478, 0.0847], ["Si", 0.132, 0.378, 0.0462], ["Ge", 0.388, 0.1292, 0.0429], ["Si", 0.1298, 0.8864, 0.0375], ["Ge", 0.383, 0.6319, 0.0409], ["Si", 0.626, 0.3837, 0.0472], ["Ge", 0.8829, 0.1224, 0.0394], ["Si", 0.6335, 0.8758, 0.0415], ["Ge", 0.8905, 0.632, 0.0406], ["Si", 0.0399, 0.2324, 0.006], ["Ge", 0.2576, 0.0296, 0.9924], ["Si", 0.9888, 0.7794, 0.9964], ["Ge", 0.2649, 0.4889, 0.9982], ["Si", 0.4839, 0.2872, 0.006], ["Ge", 0.7696, 0.9822, 0.992], ["Si", 0.5404, 0.7256, 0.0018], ["Ge", 0.7482, 0.5046, 0.001], ["Al", 0.7559, 0.494, 0.6673], ["Al", 0.9849, 0.6544, 0.8394], ["Al", 0.4391, 0.1806, 0.7975], ["Al", 0.1154, 0.1156, 0.672], ["Al", 0.0042, 0.4208, 0.8584], ["O", 0.1832, 0.1007, 0.5491], ["O", 0.3707, 0.4324, 0.6228], ["O", 0.5144, 0.1281, 0.8969], ["O", 0.3733, 0.7756, 0.8198], ["Al", 0.2574, 0.5166, 0.6487], ["O", 0.3649, 0.8529, 0.6332], ["O", 0.5506, 0.2864, 0.8122], ["O", 0.8352, 0.0306, 0.6849], ["Al", 0.3628, 0.1117, 0.554], ["Al", 0.1204, 0.6264, 0.9221], ["O", 0.2853, 0.4754, 0.8405], ["O", 0.2381, 0.4594, 0.5139], ["O", 0.3601, 0.271, 0.5591], ["Al", 0.7518, 0.3393, 0.8795], ["Al", 0.0824, 0.3357, 0.6948], ["O", 0.301, 0.2765, 0.8073], ["O", 0.3386, 0.9459, 0.5578], ["Al", 0.2937, 0.7579, 0.5996], ["O", 0.4204, 0.1097, 0.6072], ["O", 0.7302, 0.4647, 0.8466], ["Al", 0.3631, 0.2497, 0.7132], ["O", 0.9998, 0.014, 0.8365], ["Al", 0.1206, 0.1681, 0.5029], ["O", 0.2114, 0.2293, 0.6936], ["Al", 0.6338, 0.4175, 0.803], ["O", 0.9713, 0.2689, 0.8262], ["Al", 0.241, 0.7835, 0.8505], ["Al", 0.0233, 0.2798, 0.9194], ["O", 0.579, 0.0721, 0.4487], ["Al", 0.5126, 0.7471, 0.91], ["O", 0.9105, 0.1644, 0.7441], ["O", 0.9365, 0.6502, 0.6019], ["O", 0.4748, 0.501, 0.5273], ["O", 0.6542, 0.6964, 0.8853], ["O", 0.1295, 0.4586, 0.6696], ["Al", 0.4877, 0.678, 0.7995], ["Al", 0.2402, 0.6228, 0.5147], ["Al", 0.8586, 0.3247, 0.5253], ["Al", 0.6023, 0.5379, 0.8749], ["O", 0.7383, 0.6748, 0.56], ["O", 0.4937, 0.7855, 0.9606], ["Al", 0.473, 0.9634, 0.6252], ["O", 0.9932, 0.2212, 0.6695], ["Al", 0.8234, 0.5449, 0.5682], ["O", 0.7497, 0.8175, 0.6327], ["O", 0.0311, 0.3796, 0.7451], ["Al", 0.8777, 0.7246, 0.6438], ["O", 0.2579, 0.7075, 0.4716], ["Al", 0.9254, 0.2911, 0.7749], ["O", 0.8685, 0.7685, 0.8357], ["Al", 0.4951, 0.9004, 0.8325], ["O", 0.0421, 0.5181, 0.4667], ["Al", 0.7201, 0.3041, 0.6008], ["O", 0.5366, 0.5442, 0.8229], ["Al", 0.4842, 0.5114, 0.7167], ["O", 0.0934, 0.7686, 0.8264], ["Al", 0.9319, 0.0158, 0.7288], ["Al", 0.5922, 0.1638, 0.4921], ["O", 0.1372, 0.1407, 0.9852], ["O", 0.3345, 0.6835, 0.5535], ["O", 0.6178, 0.3869, 0.904], ["O", 0.2258, 0.9271, 0.8719], ["Al", 0.0523, 0.5319, 0.7625], ["O", 0.5667, 0.3517, 0.5992], ["O", 0.5184, 0.3026, 0.4969], ["O", 0.4659, 0.5941, 0.901], ["O", 0.0612, 0.0569, 0.469], ["O", 0.2388, 0.6701, 0.8886], ["O", 0.7206, 0.0229, 0.9436], ["O", 0.3564, 0.5761, 0.6857], ["Al", 0.7035, 0.3359, 0.7347], ["Al", 0.4883, 0.9122, 0.5387], ["O", 0.4592, 0.2469, 0.6685], ["Al", 0.2691, 0.3048, 0.8611], ["Al", 0.3268, 0.5215, 0.8925], ["O", 0.5468, 0.2391, 0.9657], ["O", 0.0819, 0.0073, 0.7096], ["Al", 0.9164, 0.145, 0.8555], ["O", 0.0192, 0.2897, 0.5077], ["Al", 0.8811, 0.7483, 0.7235], ["O", 0.2148, 0.7795, 0.7105], ["O", 0.6774, 0.9458, 0.8593], ["O", 0.015, 0.1329, 0.8993], ["O", 0.2035, 0.6371, 0.619], ["O", 0.771, 0.4583, 0.614], ["O", 0.5814, 0.999, 0.665], ["Al", 0.5225, 0.4953, 0.6214], ["O", 0.1532, 0.0028, 0.6362], ["O", 0.9633, 0.6531, 0.754], ["O", 0.536, 0.6409, 0.5979], ["O", 0.7451, 0.8239, 0.7171], ["O", 0.4231, 0.1465, 0.7457], ["O", 0.3792, 0.4007, 0.4403], ["O", 0.7656, 0.1762, 0.8725], ["O", 0.2576, 0.1478, 0.8757], ["Al", 0.4873, 0.6494, 0.5445], ["O", 0.7956, 0.2335, 0.5621], ["O", 0.8313, 0.6235, 0.6818], ["O", 0.3172, 0.0142, 0.9441], ["O", 0.1448, 0.8228, 0.5832], ["Al", 0.0689, 0.4583, 0.5165], ["O", 0.0104, 0.5781, 0.8863], ["O", 0.5018, 0.0697, 0.525], ["O", 0.7799, 0.3476, 0.7809], ["O", 0.434, 0.0418, 0.8265], ["O", 0.2575, 0.2327, 0.4803], ["Al", 0.9767, 0.8734, 0.8113], ["O", 0.4391, 0.6385, 0.7509], ["Al", 0.1897, 0.9729, 0.5827], ["O", 0.9429, 0.4515, 0.5497], ["O", 0.9781, 0.8028, 0.6768], ["O", 0.3742, 0.3589, 0.8991], ["Al", 0.6034, 0.4406, 0.5017], ["O", 0.8841, 0.8698, 0.9804], ["O", 0.5898, 0.5201, 0.4551], ["Al", 0.1318, 0.0512, 0.8722], ["Al", 0.5913, 0.1581, 0.6753], ["Al", 0.3723, 0.028, 0.8912], ["Al", 0.2912, 0.6561, 0.7274], ["O", 0.4601, 0.8795, 0.8858], ["Al", 0.4268, 0.2781, 0.6117], ["Al", 0.6551, 0.7632, 0.592], ["O", 0.1266, 0.3512, 0.885], ["Al", 0.1215, 0.872, 0.6835], ["O", 0.8911, 0.8879, 0.4439], ["O", 0.9899, 0.3129, 0.9689], ["Al", 0.3056, 0.4302, 0.7877], ["O", 0.9326, 0.8909, 0.761], ["O", 0.377, 0.3767, 0.9904], ["O", 0.6356, 0.62, 0.991], ["O", 0.2248, 0.5198, 0.9446], ["O", 0.5317, 0.7771, 0.5184], ["O", 0.5976, 0.7911, 0.8095], ["Al", 0.7145, 0.7971, 0.848], ["O", 0.6764, 0.1912, 0.7183], ["O", 0.6072, 0.4542, 0.7481], ["O", 0.3972, 0.8967, 0.4419], ["O", 0.7412, 0.2284, 0.4798], ["O", 0.8082, 0.368, 0.6952], ["Al", 0.0806, 0.6747, 0.585], ["O", 0.5899, 0.5045, 0.6712], ["O", 0.0042, 0.5126, 0.8145], ["O", 0.0595, 0.7165, 0.9593], ["O", 0.8702, 0.3824, 0.4371], ["Al", 0.5028, 0.28, 0.916], ["Al", 0.7213, 0.918, 0.6765], ["Al", 0.3707, 0.3673, 0.5153], ["O", 0.7161, 0.2059, 0.6432], ["Al", 0.8304, 0.1978, 0.6848], ["O", 0.0973, 0.6173, 0.5365], ["O", 0.2115, 0.5509, 0.7619], ["O", 0.378, 0.3946, 0.7382], ["Al", 0.6628, 0.062, 0.8954], ["O", 0.7397, 0.4453, 0.5263], ["O", 0.901, 0.3593, 0.8955], ["O", 0.5678, 0.8981, 0.5864]]}, "structure_after_r2scan": {"lattice_angstrom": [[11.106, 0.0, 0.0], [0.0, 11.106, 0.0], [0.0, 0.0, 32.608]], "sites_fractional": [["Si", 0.9876, 0.9884, 0.4268], ["Ge", 0.269, 0.281, 0.4247], ["Si", 0.9721, 0.4705, 0.4253], ["Ge", 0.283, 0.7772, 0.4278], ["Si", 0.4846, 0.9899, 0.4229], ["Ge", 0.7579, 0.2626, 0.4247], ["Si", 0.4852, 0.479, 0.42], ["Ge", 0.7813, 0.7891, 0.4154], ["Si", 0.1163, 0.3759, 0.3833], ["Ge", 0.3749, 0.1291, 0.3831], ["Si", 0.1259, 0.8758, 0.3868], ["Ge", 0.3849, 0.6324, 0.3834], ["Si", 0.6151, 0.3646, 0.3803], ["Ge", 0.881, 0.1249, 0.384], ["Si", 0.6152, 0.8801, 0.3806], ["Ge", 0.8844, 0.6226, 0.383], ["Si", 0.0033, 0.2485, 0.3402], ["Ge", 0.2438, 0.0017, 0.3415], ["Si", 0.0084, 0.7534, 0.3413], ["Ge", 0.247, 0.5044, 0.3421], ["Si", 0.4991, 0.244, 0.3384], ["Ge", 0.7504, 0.0043, 0.3406], ["Si", 0.5047, 0.7485, 0.3388], ["Ge", 0.7437, 0.4998, 0.3414], ["Si", 0.1223, 0.125, 0.298], ["Ge", 0.3778, 0.375, 0.298], ["Si", 0.1223, 0.625, 0.298], ["Ge", 0.3778, 0.875, 0.298], ["Si", 0.6223, 0.125, 0.298], ["Ge", 0.8778, 0.375, 0.298], ["Si", 0.6223, 0.625, 0.298], ["Ge", 0.8778, 0.875, 0.298], ["Si", 0.0027, 0.0, 0.2554], ["Ge", 0.2472, 0.25, 0.2554], ["Si", 0.0027, 0.5, 0.2554], ["Ge", 0.2472, 0.75, 0.2554], ["Si", 0.5027, 0.0, 0.2554], ["Ge", 0.7472, 0.25, 0.2554], ["Si", 0.5027, 0.5, 0.2554], ["Ge", 0.7472, 0.75, 0.2554], ["Si", 0.1223, 0.375, 0.2129], ["Ge", 0.3778, 0.125, 0.2129], ["Si", 0.1223, 0.875, 0.2129], ["Ge", 0.3778, 0.625, 0.2129], ["Si", 0.6223, 0.375, 0.2129], ["Ge", 0.8778, 0.125, 0.2129], ["Si", 0.6223, 0.875, 0.2129], ["Ge", 0.8778, 0.625, 0.2129], ["Si", 0.0027, 0.25, 0.1703], ["Ge", 0.2472, 0.0, 0.1703], ["Si", 0.0027, 0.75, 0.1703], ["Ge", 0.2472, 0.5, 0.1703], ["Si", 0.5027, 0.25, 0.1703], ["Ge", 0.7472, 0.0, 0.1703], ["Si", 0.5027, 0.75, 0.1703], ["Ge", 0.7472, 0.5, 0.1703], ["Si", 0.1223, 0.125, 0.1277], ["Ge", 0.3778, 0.375, 0.1277], ["Si", 0.1223, 0.625, 0.1277], ["Ge", 0.3778, 0.875, 0.1277], ["Si", 0.6223, 0.125, 0.1277], ["Ge", 0.8778, 0.375, 0.1277], ["Si", 0.6223, 0.625, 0.1277], ["Ge", 0.8778, 0.875, 0.1277], ["Si", 0.0023, 0.0002, 0.0837], ["Ge", 0.251, 0.2472, 0.0865], ["Si", 0.0039, 0.5011, 0.0859], ["Ge", 0.2443, 0.7533, 0.0827], ["Si", 0.5046, 0.9994, 0.0842], ["Ge", 0.7506, 0.2445, 0.0849], ["Si", 0.4953, 0.5071, 0.0861], ["Ge", 0.7475, 0.7505, 0.085], ["Si", 0.1253, 0.3748, 0.0461], ["Ge", 0.3811, 0.1259, 0.0425], ["Si", 0.1256, 0.8837, 0.038], ["Ge", 0.3746, 0.6294, 0.0395], ["Si", 0.6149, 0.3714, 0.048], ["Ge", 0.8765, 0.1203, 0.0394], ["Si", 0.6256, 0.875, 0.041], ["Ge", 0.8958, 0.6366, 0.0423], ["Si", 0.0316, 0.2303, 0.0065], ["Ge", 0.2456, 0.0253, 0.9935], ["Si", 0.9844, 0.783, 0.9961], ["Ge", 0.2546, 0.4831, 0.9985], ["Si", 0.4731, 0.2821, 0.0048], ["Ge", 0.7616, 0.9798, 0.9934], ["Si", 0.5304, 0.7264, 0.0016], ["Ge", 0.7297, 0.5234, 0.0169], ["Al", 0.7163, 0.474, 0.6644], ["Al", 0.9564, 0.6445, 0.8404], ["Al", 0.406, 0.1674, 0.7973], ["Al", 0.0891, 0.107, 0.6645], ["Al", 0.9753, 0.4097, 0.8595], ["O", 0.1748, 0.0893, 0.5372], ["O", 0.333, 0.4239, 0.6224], ["O", 0.4941, 0.1143, 0.8974], ["O", 0.342, 0.7599, 0.8186], ["Al", 0.2203, 0.5083, 0.6493], ["O", 0.343, 0.8436, 0.6348], ["O", 0.5158, 0.2743, 0.812], ["O", 0.8042, 0.0208, 0.6847], ["Al", 0.3442, 0.1048, 0.5521], ["Al", 0.0997, 0.6141, 0.9225], ["O", 0.2654, 0.4589, 0.8412], ["O", 0.2131, 0.4557, 0.5147], ["O", 0.3339, 0.2636, 0.5578], ["Al", 0.729, 0.3281, 0.8797], ["Al", 0.0484, 0.3213, 0.6956], ["O", 0.2671, 0.2585, 0.8084], ["O", 0.3201, 0.9385, 0.5586], ["Al", 0.2631, 0.7578, 0.6012], ["O", 0.408, 0.1039, 0.6052], ["O", 0.7071, 0.4485, 0.845], ["Al", 0.3284, 0.2346, 0.713], ["O", 0.9771, 0.9994, 0.8365], ["Al", 0.1055, 0.1709, 0.4975], ["O", 0.1764, 0.2168, 0.6939], ["Al", 0.6059, 0.4006, 0.8023], ["O", 0.9394, 0.2601, 0.8288], ["Al", 0.2123, 0.7691, 0.8506], ["Al", 0.9976, 0.2684, 0.9195], ["O", 0.5741, 0.0685, 0.4506], ["Al", 0.4947, 0.7358, 0.9083], ["O", 0.8924, 0.1342, 0.7538], ["O", 0.9128, 0.6373, 0.6021], ["O", 0.4463, 0.4972, 0.5257], ["O", 0.6349, 0.6841, 0.8834], ["O", 0.0939, 0.447, 0.6708], ["Al", 0.4625, 0.6639, 0.7997], ["Al", 0.2133, 0.619, 0.5149], ["Al", 0.831, 0.3164, 0.5224], ["Al", 0.5819, 0.5262, 0.8737], ["O", 0.7161, 0.6673, 0.5626], ["O", 0.4854, 0.777, 0.9589], ["Al", 0.4465, 0.9544, 0.6238], ["O", 0.9574, 0.207, 0.6708], ["Al", 0.7973, 0.5339, 0.5676], ["O", 0.7197, 0.806, 0.6351], ["O", 0.995, 0.3623, 0.746], ["Al", 0.8464, 0.7096, 0.6424], ["O", 0.2406, 0.7053, 0.4722], ["Al", 0.8955, 0.2712, 0.7769], ["O", 0.8433, 0.7594, 0.8306], ["Al", 0.45, 0.8834, 0.8299], ["O", 0.0259, 0.5166, 0.467], ["Al", 0.6818, 0.2948, 0.5964], ["O", 0.516, 0.5328, 0.8225], ["Al", 0.4522, 0.4925, 0.7168], ["O", 0.0679, 0.7538, 0.826], ["Al", 0.9116, 0.0088, 0.7254], ["Al", 0.5814, 0.1624, 0.4942], ["O", 0.1289, 0.1388, 0.9859], ["O", 0.3043, 0.6802, 0.5548], ["O", 0.5942, 0.3779, 0.9033], ["O", 0.2012, 0.9129, 0.8724], ["Al", 0.0181, 0.5134, 0.7635], ["O", 0.5312, 0.3475, 0.5983], ["O", 0.4991, 0.2978, 0.4967], ["O", 0.4451, 0.5835, 0.9003], ["O", 0.0492, 0.0621, 0.4631], ["O", 0.2155, 0.6551, 0.888], ["O", 0.7053, 0.0235, 0.9464], ["O", 0.3205, 0.56, 0.6876], ["Al", 0.6744, 0.3186, 0.7333], ["Al", 0.4679, 0.9056, 0.538], ["O", 0.4247, 0.2363, 0.6682], ["Al", 0.2431, 0.2914, 0.8625], ["Al", 0.3066, 0.5085, 0.8925], ["O", 0.5333, 0.2316, 0.9646], ["O", 0.0519, 0.9893, 0.6976], ["Al", 0.8897, 0.1278, 0.8555], ["O", 0.9967, 0.2851, 0.5052], ["Al", 0.8325, 0.7072, 0.7196], ["O", 0.1821, 0.759, 0.7241], ["O", 0.6799, 0.9357, 0.8637], ["O", 0.99, 0.1207, 0.8993], ["O", 0.1735, 0.634, 0.6201], ["O", 0.7424, 0.4422, 0.6119], ["O", 0.5525, 0.9861, 0.6652], ["Al", 0.483, 0.4879, 0.6207], ["O", 0.1371, 0.0583, 0.6185], ["O", 0.9232, 0.6291, 0.7522], ["O", 0.5071, 0.632, 0.5977], ["O", 0.7204, 0.8152, 0.7209], ["O", 0.3891, 0.1319, 0.7457], ["O", 0.367, 0.4057, 0.4381], ["O", 0.7419, 0.1671, 0.8734], ["O", 0.2326, 0.1345, 0.8778], ["Al", 0.4551, 0.6443, 0.5446], ["O", 0.7527, 0.2232, 0.5567], ["O", 0.7844, 0.6069, 0.6786], ["O", 0.3023, 0.001, 0.9452], ["O", 0.1174, 0.8239, 0.5831], ["Al", 0.0447, 0.4524, 0.5168], ["O", 0.9839, 0.5712, 0.8877], ["O", 0.4841, 0.0631, 0.524], ["O", 0.7487, 0.3266, 0.7797], ["O", 0.4022, 0.0296, 0.8269], ["O", 0.2428, 0.2426, 0.4775], ["Al", 0.9588, 0.862, 0.8084], ["O", 0.4116, 0.6189, 0.752], ["Al", 0.1633, 0.9745, 0.5754], ["O", 0.9168, 0.4402, 0.5489], ["O", 0.941, 0.7708, 0.6806], ["O", 0.3502, 0.3445, 0.9003], ["Al", 0.5778, 0.4387, 0.5018], ["O", 0.8766, 0.869, 0.9803], ["O", 0.5767, 0.5185, 0.4555], ["Al", 0.1072, 0.0377, 0.8725], ["Al", 0.5566, 0.1458, 0.6725], ["Al", 0.3511, 0.0173, 0.8914], ["Al", 0.2613, 0.632, 0.7316], ["O", 0.4385, 0.8673, 0.8841], ["Al", 0.3931, 0.2693, 0.611], ["Al", 0.6268, 0.7533, 0.5932], ["O", 0.1003, 0.341, 0.8852], ["Al", 0.0606, 0.8349, 0.7088], ["O", 0.8783, 0.8933, 0.44], ["O", 0.9755, 0.3065, 0.9694], ["Al", 0.2753, 0.4105, 0.7886], ["O", 0.9553, 0.8786, 0.7548], ["O", 0.3706, 0.3763, 0.9899], ["O", 0.6315, 0.6218, 0.9911], ["O", 0.2077, 0.5109, 0.9455], ["O", 0.5064, 0.7683, 0.5182], ["O", 0.5662, 0.785, 0.8106], ["Al", 0.6915, 0.7909, 0.8469], ["O", 0.6482, 0.1765, 0.7145], ["O", 0.5783, 0.4367, 0.7471], ["O", 0.3864, 0.8985, 0.4435], ["O", 0.7294, 0.2329, 0.4784], ["O", 0.7744, 0.3526, 0.6926], ["Al", 0.0544, 0.6736, 0.5851], ["O", 0.5529, 0.4893, 0.6701], ["O", 0.9746, 0.5025, 0.8159], ["O", 0.0476, 0.7111, 0.9595], ["O", 0.856, 0.387, 0.434], ["Al", 0.4822, 0.2679, 0.9152], ["Al", 0.6908, 0.9061, 0.6788], ["Al", 0.3442, 0.3599, 0.5141], ["O", 0.6794, 0.1936, 0.6384], ["Al", 0.7934, 0.1863, 0.6779], ["O", 0.0702, 0.6136, 0.5368], ["O", 0.1781, 0.527, 0.7642], ["O", 0.3474, 0.3777, 0.7392], ["Al", 0.6451, 0.0507, 0.8973], ["O", 0.7135, 0.4413, 0.5266], ["O", 0.8746, 0.3528, 0.8981], ["O", 0.5452, 0.8894, 0.586]]}, "definitions": "The barrier for holes is the channel's valence edge less the insulator's, and that for electrons is the insulator's conduction edge less the channel's. By our own rule, the glass's valence edge passes over one filled level for every 20 anions, which in oxides usually puts it 0.2 to 0.7 eV under the highest, and with nitrogen can put it further. Its conduction edge passes over up to as many empty levels that are spread over fewer than ten atoms.", "run_times": ["r²SCAN and HSE06 on the channel's crystal in our DFT code (8 atoms): 40 s on 16 vCPUs (AMD EPYC).", "melt, quench and vibrations of the glass with PET-MAD, 6 runs (125 atoms): 1,840 to 2,189 s each on 4 vCPUs (Intel Xeon).", "r²SCAN relaxation of the glass in our DFT code, 6 runs (125 atoms): 111 to 282 s each on 16 vCPUs (AMD EPYC, Intel Xeon).", "levels of the glass in our DFT code, once with HSE06 and twice with dielectric-dependent PBE0, 6 runs (125 atoms): 141 to 354 s each on 16 vCPUs (AMD EPYC, Intel Xeon).", "melt and quench of the insulator on the channel with PET-MAD, 10 runs (249 atoms): 605 to 2,844 s each on 16 vCPUs (AMD EPYC, Intel Xeon).", "r²SCAN relaxation of the stack in our DFT code, 10 runs (249 atoms): 119 to 431 s each on 16 vCPUs (AMD EPYC, Intel Xeon)."]}